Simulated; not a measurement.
{"formula": "Ti6AuAl5", "space_group": "P2/m", "property": "Mössbauer parameters", "of": {"nucleus": "197Au"}, "method": {"name": "r²SCAN", "program": "dft", "known_error": "Those of linear gold(I) were 11 to 38% too small, and those of square-planar gold(III) up to 1.9 mm/s off, most of all where the measured one is near zero. These runs use the DFT code's usual PAW data, as the ground state did."}, "notes": ["The hyperfine field rests on the calculated magnetic order, leaves out its orbital and dipolar parts, which can be as large, and isn't given as a value. It has hardly been tested at this nucleus, and may be several times off.", "Spin–orbit coupling is left out, which can move the gradients at and beside Au. In our tests it moved some heavy elements' by next to nothing, and Bi's in Bi₂Se₃ by over half.", "The gradients are those of the magnetic state, whose order, uneven filling of the orbitals or slight distortion can give a site a gradient or an asymmetry that the structure's symmetry forbids.", "The line was fitted to shifts from −1.47 to +2.45 mm/s, so one outside that range may be further off.", "The remaining notes are on the crystal's structure and ground state.", "r²SCAN can give a metal moments that are too large, or that the real one lacks, and can choose the wrong order."], "values": {"sites": {"Au": {"isomer_shift_mm_per_s": null, "quadrupole_splitting_mm_per_s": -2.95, "Vzz_1e21_V_per_m2": -27.8, "asymmetry": 0.02, "Vzz_axis": "at 87° to its shortest bond (to Al)", "contact_hyperfine_field_T": null}}}, "structure": {"cell": {"a": 5.021, "b": 5.565, "c": 6.972, "beta": 92.95}, "sites": [["Ti", "2i", 0, 0.2513, 0], ["Ti", "4o", 0.3254, 0.2481, 0.3377], ["Au", "1d", 0.5, 0, 0], ["Al", "1e", 0.5, 0.5, 0], ["Al", "2m", 0.1733, 0, 0.6727], ["Al", "2n", 0.1685, 0.5, 0.6673]], "relaxed_in": "r²SCAN", "starting_structure": "a guess, made by putting other elements into another crystal's structure, and relaxing or resizing it with learned potentials"}, "ground_state": {"method": "r²SCAN", "program": "dft", "energy_above_hull_meV_per_atom": 0, "magnetic_order": "antiferromagnetic"}, "notes_on_the_results": {"notes": ["The parameters are for atoms at rest. Velocities are for the γ ray of 77.3 keV. The splitting has the sign of eQVzz, for the ground level's tabulated quadrupole moment Q of +547 mb (Stone, IAEA, INDC(NDS)-0833, 2021).", "At Au the isomer shift comes out as +4.39 mm/s.", "At Au the calculation gives a contact hyperfine field of zero.", "By Löwdin's projections in the DFT code, Au's d orbitals hold 9.49 electrons, and dxy + dx²−y² − (dxz + dyz)/2 − dz² is −0.01, with z along the axis of Vzz. These counts move charge from anions to cations, so they compare only between sites with like neighbours, and to about 0.03 electron. A positive imbalance makes Vzz more positive, but uneven p orbitals, which aren't counted, often outweigh it.", "The isomer shift is against a source in Pt, from the density at the nucleus by a straight line that is fitted to the measured shifts of 12 sites. It misses those by nearly a fifth of their range, so the shift isn't given as a value."]}, "run_times": {"this_property": ["r²SCAN single point with electric field gradients (24 atoms, 480 k-points, spin-polarised): 3.6 min on 16 vCPUs (Intel Xeon).", "r²SCAN single point with electric field gradients on a coarser k-mesh as a check (24 atoms, 245 k-points, spin-polarised): 67 s on 16 vCPUs (Intel Xeon).", "r²SCAN single point (24 atoms, 240 k-points, spin-polarised): 71 s on 16 vCPUs (AMD EPYC).", "Together these used 95 vCPU-minutes."]}}